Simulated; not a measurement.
{"formula": "Rb3LiPu2S6", "space_group": "C2/m", "property": "electric field gradients and quadrupole couplings", "method": {"name": "r²SCAN+rVV10", "program": "dft", "known_error": "In our tests on 74 crystals, none a known magnet or with a U, 83 quadrupole couplings lay typically 10% from the measured ones, but small ones can be far off, and in four salts with nearly degenerate d orbitals Fe's Mössbauer splittings were mostly 1.6 to 3 times too large."}, "notes": ["The gradients are for atoms at rest. Vzz is the tensor's principal value of largest size. A coupling is the size of eQVzz/h, for the isotope's tabulated quadrupole moment Q (Stone, IAEA, INDC(NDS)-0833, 2021). A site's number counts its element's sites in the structure's order.", "Spin–orbit coupling is left out, which can move the gradients at and beside Pu. In our tests it moved some heavy elements' by next to nothing, and Bi's in Bi₂Se₃ by over half.", "The gradients are those of the magnetic state, whose order, uneven filling of the orbitals or slight distortion can give a site a gradient or an asymmetry that the structure's symmetry forbids. Where it makes a site's atoms differ, the largest is given. An NQR line leaves out the hyperfine field of that order, which would split it.", "The remaining notes are on the crystal's structure and ground state.", "A partly filled 5f shell has several states in r²SCAN, and a calculation can end in one that is up to 0.1 eV per atom above the lowest, with another gap and another ranking of the magnetic orders.", "r²SCAN puts the filled 5f levels of plutonium too high and the empty ones too low, so the real gap may be much wider than r²SCAN's.", "r²SCAN+rVV10 can choose the wrong magnetic order, or give one to a crystal that really has none."], "caution": "Some of these results are doubtful; see the notes after them.", "values": {"sites": {"Rb1": {"Vzz_1e21_V_per_m2": -7.47, "asymmetry": 0.16, "isotope": "87Rb", "quadrupole_coupling_size_MHz": 24.1, "highest_NQR_line_MHz": 12.1}, "Rb2": {"Vzz_1e21_V_per_m2": -7.17, "asymmetry": 0.01, "isotope": "87Rb", "quadrupole_coupling_size_MHz": 23.1, "highest_NQR_line_MHz": 11.6}, "Li": {"Vzz_1e21_V_per_m2": 0.045, "asymmetry": 0.7, "Vzz_axis": "at 75° to its shortest bond (to S)", "isotope": "7Li", "quadrupole_coupling_size_MHz": 0.044, "highest_NQR_line_MHz": 0.024}, "Pu": {"Vzz_1e21_V_per_m2": null}, "S1": {"Vzz_1e21_V_per_m2": -1.01, "asymmetry": 0.85, "isotope": "33S", "quadrupole_coupling_size_MHz": 1.69, "highest_NQR_line_MHz": 0.94}, "S2": {"Vzz_1e21_V_per_m2": -0.75, "asymmetry": 0.54, "isotope": "33S", "quadrupole_coupling_size_MHz": 1.26, "highest_NQR_line_MHz": 0.66}}}, "structure": {"cell": {"a": 6.961, "b": 12.272, "c": 7.889, "beta": 107.33}, "sites": [["Rb", "2a", 0, 0, 0], ["Rb", "4g", 0, 0.343, 0], ["Li", "2d", 0, 0.5, 0.5], ["Pu", "4h", 0, 0.1669, 0.5], ["S", "4i", 0.2164, 0, 0.6861], ["S", "8j", 0.239, 0.3241, 0.6938]], "relaxed_in": "r²SCAN+rVV10", "starting_structure": "a calculated one from the Alexandria database"}, "ground_state": {"method": "r²SCAN+rVV10", "program": "dft", "energy_above_hull_meV_per_atom": 17, "magnetic_order": "ferromagnetic", "kind_of_order_is_decided_in_this_method": false}, "notes_on_the_results": {"notes": ["In 10²¹ V/m², Vzz comes out as +18.6 (asymmetry 0.84) at Pu. That isn't given as a value, since the f shell may be partly filled, and this calculation can't be relied on for which of its orbitals are filled.", "Where the asymmetry is near 1, Vzz's sign and axis say little.", "The remaining notes are on the crystal's structure and ground state.", "The ground state's moments on plutonium are the spins alone, without the orbital moments that spin–orbit coupling brings. The real moments on plutonium, and their order, may be quite different, or they may vanish.", "The magnetic order is undecided, since the lowest states are too close to rank with confidence."]}, "run_times": {"this_property": ["r²SCAN+rVV10 single point with electric field gradients (12 atoms, 160 k-points, spin-polarised): 2.0 min on 16 vCPUs (Intel Xeon)."]}}